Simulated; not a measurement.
{"formula": "Y4GeSb2Se", "space_group": "P2/m", "property": "Mössbauer parameters", "of": {"nucleus": "121Sb"}, "method": {"name": "r²SCAN+rVV10", "program": "dft", "known_error": "In our tests its isomer shifts missed 16 measured ones by 0.5 mm/s on average, and its quadrupole couplings missed 83 measured ones of various elements, three of them Sb's, by 10% in the median."}, "notes": ["The parameters are for atoms at rest. Velocities are for the γ ray of 37.13 keV. The coupling is eQVzz, for the ground level's tabulated quadrupole moment Q of −543 mb (Stone, IAEA, INDC(NDS)-0833, 2021). A site's number counts its element's sites in the structure's order.", "The isomer shift is against InSb, from the density at the nucleus by a straight line that is fitted to the measured shifts of 16 sites. In our tests that line put InSb itself at +0.47 mm/s, and not at zero. How well it ranks similar crystals hasn't been tested.", "Spin–orbit coupling is left out, which can move the gradients at and beside Sb. In our tests it moved some heavy elements' by next to nothing, and Bi's in Bi₂Se₃ by over half."], "caution": "Some of these results are doubtful; see the notes after them.", "structure": {"cell": {"a": 7.334, "b": 4.244, "c": 7.364, "beta": 109.3}, "sites": [["Y", "2m", 0.2453, 0, 0.7618], ["Y", "2n", 0.2398, 0.5, 0.2343], ["Ge", "1a", 0, 0, 0], ["Sb", "1f", 0, 0.5, 0.5], ["Sb", "1g", 0.5, 0, 0.5], ["Se", "1e", 0.5, 0.5, 0]], "relaxed_in": "r²SCAN+rVV10", "starting_structure": "a calculated one from the Alexandria database"}, "values": {"sites": {"Sb1": {"isomer_shift_mm_per_s": 1.5, "quadrupole_coupling_mm_per_s": -0.72, "Vzz_1e21_V_per_m2": 1.63, "asymmetry": 0.75, "Vzz_axis": "at 45° to its shortest bond (to Y)"}, "Sb2": {"isomer_shift_mm_per_s": 1.39, "quadrupole_coupling_mm_per_s": -1.01, "Vzz_1e21_V_per_m2": 2.31, "asymmetry": 0.38, "Vzz_axis": "at 68° to its shortest bond (to Y)"}}, "mean_isomer_shift_mm_per_s": 1.45}, "ground_state": {"method": "r²SCAN+rVV10", "program": "dft", "energy_above_hull_meV_per_atom": 32, "magnetic_order": "none"}, "notes_on_the_results": {"notes": ["At Sb2, a coarser mesh of k-points changes the quadrupole coupling by 0.07 mm/s.", "By Löwdin's projections, Sb1's valence shell holds 1.50 s and 3.98 p electrons, of which the p orbital along the axis of Vzz holds 1.33 electrons, and the two across it 1.32 each on average; Sb2's valence shell holds 1.53 s and 3.97 p electrons, of which the p orbital along the axis of Vzz holds 1.33 electrons, and the two across it 1.32 each on average. These counts move charge from anions to cations, so they compare only between sites with like neighbours, and to about 0.03 electron. In our tests an imbalance of under 0.2 electron followed the gradient poorly. In a few test crystals an s electron was worth about −19 mm/s of shift, and a p electron +1."]}, "run_times": {"this_property": ["r²SCAN+rVV10 single point with electric field gradients, 2 runs (8 atoms): 21 s (864 k-points) and 38 s (1,760 k-points) on 16 vCPUs (AMD EPYC).", "r²SCAN+rVV10 single point (8 atoms, 384 k-points): 15 s on 16 vCPUs (AMD EPYC).", "Together these used 20 vCPU-minutes."]}}